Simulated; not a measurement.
{"formula": "GdB6", "space_group": "Pm-3m", "property": "the elastic constants, and the bulk, shear and Young's moduli", "method": {"name": "small strains, starting from the crystal as relaxed in BEEF-vdW", "program": "VASP 6.6.1", "run_in": "BEEF-vdW", "as_run": ["VASP strained the relaxed crystal, in BEEF-vdW."], "in_general": "The cell is strained slightly along each independent direction, its atoms are relaxed, and the elastic constants are read from the stresses, in the ground state's own method and magnetic order. The moduli are Hill's means for a dense polycrystal at 0 K. They say how a perfect crystal gives at first, and nothing of when it yields or breaks. Our DFT code, VASP or ABINIT gives the forces and stresses, and our own scripts fit the constants to them. Outside our DFT code they also relax the atoms, and they correct VASP's stress for its cutoff."}, "notes": ["VASP strained the relaxed crystal, in BEEF-vdW."], "caution": "Some of these results are doubtful; see the notes after them.", "values": {"bulk_modulus_in_GPa": 168, "shear_modulus_in_GPa": 98, "Young's_modulus_in_GPa": 246}, "structure": {"cell": {"a": 4.116}, "sites": [["Gd", "1a", 0, 0, 0], ["B", "6f", 0.1989, 0.5, 0.5]], "relaxed_in": "BEEF-vdW", "starting_structure": "a measured one from the Crystallography Open Database"}, "notes_on_the_results": {"notes": ["Elastic constants in GPa (atoms relaxed under strains of about 2%, averaged over magnetic domains): C₁₁ = 459, C₁₂ = 22.5, C₄₄ = 53.4.", "A polycrystal, by Hill's mean: bulk modulus 168 GPa, shear modulus 97.9 GPa, Young's modulus 246 GPa, Poisson's ratio 0.26. The crystal is so anisotropic that the mean is only a rough guide, since Reuss's and Voigt's bounds put the shear modulus between 76.5 and 119 GPa."]}, "run_times": {"this_calculation": ["The learned potential PET-OMat, finite-difference Hessian to precondition DFT's relaxation, 5 runs (14 atoms): 9 to 10 s each on 4 vCPUs (AMD EPYC), summing to 46 s.", "VASP, BEEF-vdW relaxation in a fixed cell for the elastic constants, 5 runs (14 atoms, 1,400 k-points, spin-polarised): from 12 min (2 steps) to 61 min (3 steps) on 16 vCPUs, summing to 2.3 h.", "Together these used 38 vCPU-hours."]}}